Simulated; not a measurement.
{"formula": "Ta", "space_group": "Im-3m", "property": "the elastic constants, and the bulk, shear and Young's moduli", "method": {"name": "small strains, starting from the crystal as relaxed in OFR2", "program": "VASP 6.6.1", "run_in": "OFR2", "as_run": ["VASP strained the relaxed crystal, in OFR2."], "in_general": "The cell is strained slightly along each independent direction, its atoms are relaxed, and the elastic constants are read from the stresses, in the ground state's own method and magnetic order. The moduli are Hill's means for a dense polycrystal at 0 K. They say how a perfect crystal gives at first, and nothing of when it yields or breaks. Our DFT code, VASP or ABINIT gives the forces and stresses, and our own scripts fit the constants to them. Outside our DFT code they also relax the atoms, and they correct VASP's stress for its cutoff."}, "notes": ["VASP strained the relaxed crystal, in OFR2."], "values": {"bulk_modulus_in_GPa": 208, "shear_modulus_in_GPa": 66, "Young's_modulus_in_GPa": 178}, "structure": {"cell": {"a": 3.285}, "sites": [["Ta", "2a", 0, 0, 0]], "relaxed_in": "OFR2", "starting_structure": "a measured one from the Crystallography Open Database"}, "notes_on_the_results": {"notes": ["Elastic constants in GPa (atoms relaxed under strains of about 2%): C₁₁ = 281, C₁₂ = 171, C₄₄ = 73.9.", "A polycrystal, by Hill's mean: bulk modulus 208 GPa, shear modulus 65.6 GPa, Young's modulus 178 GPa, Poisson's ratio 0.36."]}, "run_times": {"this_calculation": ["The learned potential PET-OMat, finite-difference Hessian to precondition DFT's relaxation, 2 runs (1 atom): 1 s each on 4 vCPUs (Intel Xeon).", "VASP, OFR2 relaxation in a fixed cell for the elastic constants, 2 runs (1 atom, 29×29×29 k-mesh, 1 step): 2.9 to 3.0 min each on 16 vCPUs (AMD EPYC).", "Together these used 95 vCPU-minutes."]}}